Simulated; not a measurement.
{"formula": "RaSrTe2", "space_group": "R-3m", "property": "relaxed structure and formation energy", "method": {"name": "r²SCAN+rVV10", "program": "dft", "known_error": "On compounds with a large volume per atom in our tests, it missed measured formation enthalpies by 0.06 eV per atom and volumes by 1.7% on average."}, "notes": ["A learned potential took the relaxation's first steps, and DFT finished it. No distortion of lower symmetry was looked for, except any that an order of spins or orbitals brings, so the crystal may be unstable against one.", "The values with spin–orbit coupling rest on a further run, with no atom moved. All the others leave it out.", "The hull is built from a list of measured and predicted phases of these elements, in the same method. Most of those were relaxed by a learned potential and then loosely by DFT, which in a few left the potential's cell as it was.", "The formation energy is relative to bcc Ra, fcc Sr (ferromagnetic in r²SCAN+rVV10, unlike the real metal; the moments lower that metal by about 8 meV per Sr atom) and trigonal Te.", "Our list of phases has no other structure of this formula, so none was compared.", "Nearly all the compounds of Ra from which the hull is built are copies of like elements' compounds, so a missing competing phase is likelier than usual.", "Radium has no stable isotope, so this crystal is radioactive.", "The gap in r²SCAN+rVV10 is typically 20 to 30% too narrow, by our tests.", "With spin–orbit coupling a gap in r²SCAN+rVV10 is usually too narrow, so it needn't be nearer the real one than the gap without."], "structure": {"cell": {"a": 4.9, "c": 24.118}, "sites": [["Ra", "3a", 0, 0, 0], ["Sr", "3b", 0, 0, 0.5], ["Te", "6c", 0, 0, 0.2432]], "relaxed_in": "r²SCAN+rVV10", "before_relaxation": {"source": "a guess, made by putting other elements into another crystal's structure, with its cell estimated from like compounds, by learned potentials and a fit to DFT's volumes", "space_group": "R-3m", "cell": {"a": 4.916, "c": 24.082}, "sites": [["Ra", "3a", 0, 0, 0], ["Sr", "3b", 0, 0, 0.5], ["Te", "6c", 0, 0, 0.2405]]}}, "values": {"formation_energy_eV_per_atom": -2.001, "energy_above_hull_meV_per_atom": 16, "cohesive_energy_eV_per_atom": 4.16, "band_gap_eV": 2.05, "gap_is_direct": false, "least_direct_gap_eV": 2.53, "density_g_per_cm3": 5.65, "volume_Å3_per_atom": 41.78, "magnetic_order": "none", "formation_energy_with_spin_orbit_eV_per_atom": -1.995, "band_gap_with_spin_orbit_eV": 1.78, "least_direct_gap_with_spin_orbit_eV": 2.27, "dimensions_of_bonding": 3, "is_polar": false, "nearest_neighbours_Å": {"Sr–Te": 3.38, "Ra–Te": 3.57}, "neighbours": {"Ra": "6 Te at 3.57 Å [RaTe₆ octahedron, angles 87 to 93°]", "Sr": "6 Te at 3.38 Å [SrTe₆ octahedron]", "Te": "3 Sr at 3.38 Å and 3 Ra at 3.57 Å"}, "lowest_mixture_of_other_formulas": [{"formula": "RaTe", "space_group": "Fm-3m", "share_of_atoms": 0.5, "formation_energy_eV_per_atom": -1.994, "structure_is_by_analogy": true}, {"formula": "SrTe", "space_group": "Fm-3m", "share_of_atoms": 0.5, "formation_energy_eV_per_atom": -2.04, "structure_is_from": "the Materials Project"}], "energy_above_that_mixture_meV_per_atom": 16}, "notes_on_the_results": {"notes": ["Through its 6 Te, Ra shares edges with 6 Ra and 6 Sr, and corners with 6 Sr. Through its 6 Te, Sr shares edges with 6 Ra and 6 Sr, and corners with 6 Ra.", "The relaxed crystal is itself among the listed phases, one built by analogy with a form of BaSrTe₂.", "No moments survive from a start with parallel spins.", "The band gap is indirect, from Γ to the zone-boundary point k = (0, 0.5, 1). The least direct gap lies at the zone-boundary point k = (0, 0.5, 1). Here k is in the reciprocal axes of the conventional cell."]}, "run_times": {"relaxation_and_ground_state": ["The learned potential PET-MAD, first guess at the structure, which DFT may not use (4 atoms): 15 s on 4 vCPUs (AMD EPYC).", "r²SCAN+rVV10 single point, 2 runs (4 atoms): 11 s (32 k-points) and 34 s (64 k-points, spin-polarised) on 4 vCPUs (Intel Xeon).", "r²SCAN+rVV10 relaxation, 2 runs (4 atoms): 47 s (256 k-points, 3 steps) and 74 s (64 k-points, 6 steps) on 4 vCPUs (Intel Xeon).", "r²SCAN+rVV10 single point with band energies, 3 runs (4 atoms, 64 k-points): from 14 s (bands at 19 k-points) to 24 s (bands at 56 k-points) on 4 vCPUs (Intel Xeon), summing to 55 s.", "r²SCAN+rVV10+SOC single point with band energies (4 atoms, 32 k-points, bands at 10 k-points): 44 s on 4 vCPUs (Intel Xeon).", "r²SCAN+rVV10+SOC single point with band energies (4 atoms, 32 k-points, with a search for the band edges over many further k-points): 39 s on 16 vCPUs (Intel Xeon).", "Together these used 29 vCPU-minutes."]}}